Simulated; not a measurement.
{"series": "Binding of L, with a charge of −1, to give Pb(II) with 3 × L, at a net charge of −1", "what_changes": "the ligand L", "about": "These values are gathered from the members' own records, and the series may have further members that aren't given here. A pair of members is compared in the methods that have both. The methods disagree on it if two put it in opposite orders, each by more than any stated margin, and it's otherwise too close to tell if one is within that margin. Signs are counted likewise. A percentage is null where the mean size is within the margin. Agreement between methods doesn't show that they're right.", "quantities": [{"quantity": "log₁₀ K of binding, with 12 outer waters", "methods_and_checks": ["Single points in def2-TZVPD and SMD water, with any CCSD(T) in a local approximation (DLPNO) and near its basis limit, on B3LYP-D4's structures and vibrations of the lowest forms that a learned potential proposed, at 25 °C. Any CCSD(T) has ωB97M-V's outer waters. All methods share their arrangements, which scatter by about 6 kJ/mol a solute, so small differences between members may be chance. Against 553 binding constants that were measured, or follow from measured constants, ωB97M-V's values with 12 outer waters were 2.5 powers of ten off on average (50% of their mean size), with a mean error of +1.8. The other methods' average misses were: PBE0-D3(BJ) 3.3, r²SCAN-D4 2.9, CCSD(T) 2.5 (on 131). Between like-charged cases that differ only in the ion or the ligand, the 2741 changes were off by 67% of their measured mean size, and 92% of the 1754 of a power of ten or more had the right sign. Within one oxidation state, the 2708 changes were off by 67% of their measured mean size, and 92% of the 1736 of a power of ten or more had the right sign. The check of ωB97M-V, whose marks were 2 powers of ten, 50% and 85%, was missed."], "members": [{"member": "chloride, as Cl⁻", "note": "[PbCl₂(H₂O)] + Cl⁻ ⇌ [PbCl₃(H₂O)]⁻.", "ωB97M-V": -0.6, "PBE0-D3(BJ)": -1.2, "r²SCAN-D4": -1.8}, {"member": "fluoride, as F⁻", "note": "[PbF₂(H₂O)] + F⁻ ⇌ [PbF₃]⁻ + H₂O.", "ωB97M-V": 1.2, "PBE0-D3(BJ)": 0.4, "r²SCAN-D4": 0.5, "CCSD(T)": 1.8}, {"member": "peroxide, as HO₂⁻", "note": "[Pb(HO₂)(H₂O₂)(OH)(H₂O)] + HO₂⁻ ⇌ [Pb(HO₂)₃]⁻ + 2 H₂O.", "ωB97M-V": 2.1, "PBE0-D3(BJ)": 2.4, "r²SCAN-D4": 1.6}], "agreement": {"margin": 0.5, "all methods": {"on_each_member's_sign": {"agree": 2, "disagree": 0, "too_close_to_tell": 1}, "on_each_pair's_order": {"agree": 3, "disagree": 0}}, "PBE0-D3(BJ) against ωB97M-V": {"on_each_member's_sign": {"agree": 2, "disagree": 0, "too_close_to_tell": 1}, "on_each_pair's_order": {"agree": 3, "disagree": 0}, "mean_difference": -0.367, "mean_absolute_difference_as_percent_of_the_mean_size": 43.6, "mean_absolute_difference_in_changes_between_members_as_percent_of_their_mean_size": 40.7}, "r²SCAN-D4 against ωB97M-V": {"on_each_member's_sign": {"agree": 2, "disagree": 0, "too_close_to_tell": 1}, "on_each_pair's_order": {"agree": 3, "disagree": 0}, "mean_difference": -0.8, "mean_absolute_difference_as_percent_of_the_mean_size": 61.5, "mean_absolute_difference_in_changes_between_members_as_percent_of_their_mean_size": 25.9}}}, {"quantity": "log₁₀ K of binding, with no outer waters", "methods_and_checks": ["Single points in def2-TZVPD and SMD water, with any CCSD(T) in a local approximation (DLPNO) and near its basis limit, on B3LYP-D4's structures and vibrations of the lowest forms that a learned potential proposed, at 25 °C. Each species' form was chosen by ωB97M-V, allowing for outer waters, and so needn't be its lowest without them, or in another method. Against 553 binding constants that were measured, or follow from measured constants, ωB97M-V's values with no outer waters were 9.3 powers of ten off on average (185% of their mean size), with a mean error of +9.3. The other methods' average misses were: PBE0-D3(BJ) 10.0, r²SCAN-D4 10.1, LC-ωPBE-D3(BJ) 10.4, CCSD(T) 9.1 (on 188). Between like-charged cases that differ only in the ion or the ligand, the 2741 changes were off by 121% of their measured mean size, and 93% of the 1754 of a power of ten or more had the right sign. Within one oxidation state, the 2708 changes were off by 120% of their measured mean size, and 93% of the 1736 of a power of ten or more had the right sign. The check of ωB97M-V, whose marks were 2 powers of ten, 50% and 85%, was missed."], "members": [{"member": "chloride, as Cl⁻", "note": "[PbCl₂(H₂O)] + Cl⁻ ⇌ [PbCl₃]⁻ + H₂O.", "ωB97M-V": 6.6, "PBE0-D3(BJ)": 7.5, "r²SCAN-D4": 7.5, "LC-ωPBE-D3(BJ)": 6.9, "CCSD(T)": 7.5}, {"member": "fluoride, as F⁻", "note": "[PbF₂(H₂O)] + F⁻ ⇌ [PbF₃]⁻ + H₂O.", "ωB97M-V": 11.8, "PBE0-D3(BJ)": 11.8, "r²SCAN-D4": 13.0, "LC-ωPBE-D3(BJ)": 11.4, "CCSD(T)": 12.4}, {"member": "peroxide, as HO₂⁻", "note": "[Pb(HO₂)(H₂O₂)(OH)] + HO₂⁻ ⇌ [Pb(HO₂)₃]⁻ + H₂O.", "ωB97M-V": 10.0, "PBE0-D3(BJ)": 10.9, "r²SCAN-D4": 12.8, "LC-ωPBE-D3(BJ)": 9.8, "CCSD(T)": 12.0}], "agreement": {"margin": 0.5, "all methods": {"on_each_member's_sign": {"agree": 3, "disagree": 0}, "on_each_pair's_order": {"agree": 2, "disagree": 0, "too_close_to_tell": 1}}, "PBE0-D3(BJ) against ωB97M-V": {"on_each_member's_sign": {"agree": 3, "disagree": 0}, "on_each_pair's_order": {"agree": 3, "disagree": 0}, "mean_difference": 0.6, "mean_absolute_difference_as_percent_of_the_mean_size": 6.3, "mean_absolute_difference_in_changes_between_members_as_percent_of_their_mean_size": 17.3}, "r²SCAN-D4 against ωB97M-V": {"on_each_member's_sign": {"agree": 3, "disagree": 0}, "on_each_pair's_order": {"agree": 2, "disagree": 0, "too_close_to_tell": 1}, "mean_difference": 1.63, "mean_absolute_difference_as_percent_of_the_mean_size": 17.3, "mean_absolute_difference_in_changes_between_members_as_percent_of_their_mean_size": 36.5}, "LC-ωPBE-D3(BJ) against ωB97M-V": {"on_each_member's_sign": {"agree": 3, "disagree": 0}, "on_each_pair's_order": {"agree": 3, "disagree": 0}, "mean_difference": -0.1, "mean_absolute_difference_as_percent_of_the_mean_size": 3.2, "mean_absolute_difference_in_changes_between_members_as_percent_of_their_mean_size": 13.5}, "CCSD(T) against ωB97M-V": {"on_each_member's_sign": {"agree": 3, "disagree": 0}, "on_each_pair's_order": {"agree": 2, "disagree": 0, "too_close_to_tell": 1}, "mean_difference": 1.17, "mean_absolute_difference_as_percent_of_the_mean_size": 12.3, "mean_absolute_difference_in_changes_between_members_as_percent_of_their_mean_size": 26.9}}}, {"quantity": "the product's shortest bond from the centre to that ligand, in Å", "methods_and_checks": ["B3LYP-D4 in C-PCM water, with no outer waters. Each species' form was chosen by ωB97M-V, allowing for outer waters, and so needn't be its lowest without them, or in another method."], "members": [{"member": "chloride, as Cl⁻", "note": "In [PbCl₃]⁻.", "B3LYP-D4": 2.698}, {"member": "fluoride, as F⁻", "note": "In [PbF₃]⁻.", "B3LYP-D4": 2.234}, {"member": "peroxide, as HO₂⁻", "note": "In [Pb(HO₂)₃]⁻.", "B3LYP-D4": 2.352}]}]}